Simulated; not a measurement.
{"property": "adsorption energy", "adsorbate": "CoCp(CO)2", "adsorbate_name": "dicarbonyl(cyclopentadienyl)cobalt", "adsorbate_formula": "C7H5CoO2", "surface": "bare monoclinic ZrO₂(-111)", "series": ["Adsorption of compounds of Co on bare monoclinic ZrO₂(-111), changing the ligands", "Adsorption of CoCp(CO)2 on bare oxides, changing the oxide", "Adsorption of CoCp(CO)2 on monoclinic ZrO₂(-111), changing how the surface is ended"], "definition": "The energy of the slab with one adsorbate, less those of the relaxed clean slab and the free adsorbate, so that a negative one means binding. It has no zero-point, thermal or spin–orbit term.", "method": "Plane-wave PAW DFT, with a dipole correction and Gaussian smearing of 0.01 eV, extrapolated to none. r²SCAN+rVV10 relaxed the slabs at a cutoff of 570 eV with the Γ point. rev-vdW-DF2, RPBE-D3, HSE06-D3 and ωB97M-V are self-consistent single points on those structures, at 510 eV (570 for ωB97M-V). D3 is the dftd3 library's, with zero damping for RPBE and Becke–Johnson damping for HSE06. The free adsorbate is in a box, at Γ, relaxed from a conformer that the learned potential OrbMol chose. The DFT code's cutoffs are the middle of a smooth edge, and its single points have its search for lower electronic states. The slab's runs have no spin, and that with the adsorbate was tested for a magnetic state.", "slab": "The slab was cut from the bulk crystal, with 3 trilayers, of which the lowest is held. Its back is bare and relaxed. Its cell has 72 O and 36 Zr, and one adsorbate on one side, which is 0.75 per nm².", "search": "The learned potential PET-MAD with D3 and another learned potential proposed poses from 240 starts and 48 further moves. DFT took a few steps in 14 trials, and went on to relax 4. The search was for the whole molecule, and didn't look for its reactions, whose products may lie much lower. A further search with PET-MAD, from 80 more starts, let the molecule's ligands slip on its metal, and DFT's trials include its best whole poses. Starts were put in contact, so a barrier may lie between the gas and a structure here.", "known_errors": "Against 25 measured energies of small molecules on bare MgO, TiO₂ and ZnO, r²SCAN+rVV10 passed our check. It missed them by 0.12 eV on average (20% of their mean), always binding too strongly, and changes between like cases by 0.08 eV (23%). The other methods' errors in the energies were 9% in rev-vdW-DF2, 17% in RPBE-D3, 24% in HSE06-D3 and 19% in ωB97M-V. None of those adsorbates had Co, so this case counts as unchecked. In 76 adsorptions of molecules on silicon and, less often, its oxide and nitride, mostly weak ones, the mean differences from our values corrected to CCSD(T) were 8% (0.05 eV) for r²SCAN+rVV10, 10% for rev-vdW-DF2, 12% for ωB97M-V, 15% for RPBE-D3 and 17% for HSE06-D3. In 70 random cases, two searches that were at least as thorough as this one differed by over 0.05 eV in five (by up to 1.2 eV, or about 50%), and in a sixth only one of them found a minimum with the molecule whole. So a lower structure is missed in a few per cent or more. In 25 cases, 1.3 to 2 times the area moved the energy by 0.02 eV on average (1%), and 0.19 at most. In 27 cases on nine crystalline faces, a slab half as thick again moved it by 0.01 eV on average (1%) and 0.08 at most, but on rutile TiO₂(110) the thickness moved it by up to 0.3 eV (12%).", "adsorption_energy_eV": {"r²SCAN+rVV10": -1.53, "rev-vdW-DF2": -1.13, "RPBE-D3": -0.65, "HSE06-D3": -1.54, "ωB97M-V": -1.44}, "agreement": "The 5 functionals agree on the sign. They span 0.89 eV, or 58% of r²SCAN+rVV10's value.", "log10_of_the_desorption_rate_per_s": {"about": "Only an estimate, which takes the binding energy for the barrier. Its prefactor of 1e16 per second is assumed, and could be off by two or three powers of ten. Each 0.1 eV of error in the energy is about another, and r²SCAN+rVV10 mostly binds too strongly, so the true rate is probably higher, and may lie outside the range. A reaction may come first.", "150 °C": {"r²SCAN+rVV10": -2, "range_over_the_functionals": [-2, 8]}, "300 °C": {"r²SCAN+rVV10": 3, "range_over_the_functionals": [2, 10]}}, "in_r²SCAN+rVV10": {"geometry": {"about": "A bond here is a distance within 0.4 Å of the sum of two covalent radii, or 0.3 Å with H.", "binding": "2 of its O are each bonded to 1 Zr of the surface; 1 of its C is bonded to 1 O of the surface; its Co is bonded to 1 Zr of the surface.", "bonds_to_the_surface": {"adsorbate O (which had bonds to 1 C) to surface Zr (which had bonds to 6 O)": {"ang": [2.15, 2.37], "bond_index_ICOBI": [0.52, 0.25]}, "adsorbate C (which had bonds to 1 Co and 1 O) to surface O (which had bonds to 2 Zr)": {"ang": [1.34], "bond_index_ICOBI": [1.14]}, "adsorbate Co (which had bonds to 7 C) to surface Zr (which had bonds to 6 O)": {"ang": [3.34], "bond_index_ICOBI": [null]}}, "height_of_its_lowest_O_over_the_outermost_O_ang": 0.76, "its_most_changed_bonds_free_and_adsorbed_ang": {"C–O": [[1.15, 1.291], [1.15, 1.189]], "Co–C": [[1.716, 1.848], [1.714, 1.655], [2.052, 2.106], [2.063, 2.092]], "C–C": [[1.441, 1.413], [1.405, 1.432], [1.437, 1.414], [1.415, 1.429]]}, "angles_free_and_adsorbed_deg": {"at its bonded C": [[180.0], [123.4]]}, "largest_move_in_the_slab_but_for_H_ang": {"O": 0.37}, "shortest_distance_to_its_periodic_images_ang": 7.13}, "parts_of_the_energy_eV": {"straining_the_slab": 1.77, "straining_the_adsorbate": 2.13, "joining_the_two_in_those_shapes": -5.43}, "rVV10's_term_within_the_whole_eV": -0.64, "bader_charges_e": {"net_on_the_adsorbate's_atoms": -0.1, "at_its_closest_bonds_before_and_after": {"adsorbate C (which had bonds to 1 Co and 1 O)": [0.97, 1.26], "surface O (which had bonds to 2 Zr)": [-1.21, -1.29], "adsorbate O (which had bonds to 1 C)": [-1.19, -1.24], "adsorbate Co (which had bonds to 7 C)": [0.67, 0.61]}}, "dipole_of_the_free_adsorbate_debye": 3.1, "shift_of_the_vacuum_level_on_adsorption_eV": -0.19, "structure": {"about": "In Å, from the slab's nearest atom, with z along the outward normal.", "cell_ang": [[11.97, 0.0, 0.0], [-4.981, 11.115, 0.0], [0.0, 0.0, 30.0]], "adsorbate": ["Co -1.23 -1.83 1.81", "C -2.16 -3.33 2.90", "C -1.51 -2.43 3.80", "C -2.06 -1.14 3.59", "C -3.07 -1.26 2.58", "C -3.15 -2.61 2.17", "H -1.94 -4.38 2.79", "H -0.71 -2.67 4.47", "H -1.76 -0.23 4.08", "H -3.64 -0.43 2.18", "H -3.85 -3.03 1.46", "C -0.91 -0.22 0.96", "O -1.67 0.81 1.08", "C 0.08 -2.58 1.15", "O 1.03 -3.12 0.68"], "nearest_atoms_of_the_slab": ["O 0.00 0.00 0.00", "Zr -1.71 1.27 -1.02", "Zr 0.96 -4.03 -1.51", "O -3.42 -4.36 -0.58", "O -2.83 -0.72 -0.84", "O 2.94 -4.48 -0.76", "O -0.23 -2.19 -1.62", "O -0.96 -4.54 -1.04", "O -6.35 -3.45 -0.13", "O -2.76 3.12 -0.61", "Zr -2.21 -2.75 -1.24", "O -0.28 2.80 -1.00", "O 2.21 -2.45 -2.28", "O 2.90 -0.65 -0.61", "Zr 1.11 -0.64 -1.71", "Zr 4.09 -2.56 -1.01", "Zr -5.27 -4.27 -1.58", "O -0.61 0.44 -2.57", "O -4.29 -2.36 -2.08", "O -3.47 1.31 -2.27"]}}, "orbital_levels_from_the_vacuum_eV": {"about": "A thin slab's edges differ from a thick crystal's, and may be those of either face. An empty level within 1.2 eV of the vacuum is left out.", "r²SCAN+rVV10": {"clean_slab_over_the_whole_zone": {"highest_filled": -6.85, "lowest_empty": -2.74}, "free_adsorbate": {"highest_filled": -5.24, "lowest_empty": -2.22}, "with_the_adsorbate_on_the_mesh": {"highest_filled": -5.17, "lowest_empty": -2.54, "shares_of_those_on_the_adsorbate": [0.88, 0.03]}}, "HSE06": {"clean_slab_over_the_whole_zone": {"highest_filled": -7.54, "lowest_empty": -2.34}, "free_adsorbate": {"highest_filled": -5.78, "lowest_empty": -1.35}, "with_the_adsorbate_on_the_mesh": {"highest_filled": -5.71, "lowest_empty": -2.21, "shares_of_those_on_the_adsorbate": [0.89, 0.02]}}}, "runs_below": "They are those on the slab with its adsorbate, and any that ran out of memory. The references' had like inputs, and are left out with their warnings. The first steps were stopped after six on purpose, which the DFT code can call a failure.", "run_times": ["relaxations with a learned potential, and not DFT (123 atoms): 32 s on one shared H100.", "search for poses with the learned potential PET-MAD-S 1.6.0 and D3, 2 runs (123 atoms): 1,452 to 1,831 s each on 16 vCPUs (AMD EPYC).", "r²SCAN+rVV10 first steps from several poses in the DFT code, 4 runs (123 atoms): 234 to 490 s each on 8 vCPUs (AMD EPYC).", "r²SCAN+rVV10 relaxation, 6 runs (123 atoms): 153 to 494 s each on 8 vCPUs (AMD EPYC).", "r²SCAN+rVV10 single point, 2 runs (123 atoms): 544 to 616 s each on 8 vCPUs (AMD EPYC).", "rev-vdW-DF2 and RPBE single points (123 atoms): 62 s on 8 vCPUs (AMD EPYC).", "HSE06 single point (123 atoms): 15 s on one H200.", "ωB97M-V single point (123 atoms): 39 s on one H200."]}